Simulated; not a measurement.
{"formula": "ScInS3", "space_group": "P2_1/m", "property": "refractive index and optical absorption", "method": {"name": "r²SCAN+rVV10 by independent particles, moved to HSE06's gap, without excitons, local fields, phonons or spin–orbit coupling", "program": "dft", "known_error": "In our tests on 54 crystals with direct gaps over 1.2 eV, it missed the refractive index measured below the gap by 3% on average, while Abbe numbers were about a quarter too high, and absorption near the edge was often only half the measured."}, "notes": ["Local fields would lower the index and the absorption most for light polarised perpendicular to its layers. In our tests on four layered semiconductors, that index less the one within the layers was 0.2 to 0.6 too high, so a large birefringence may be half the real one, and a small one many times too small or of the wrong sign.", "The onsets share the error of HSE06's gap. In our tests on 150 semiconductors to which it gave 1 to 4 eV, HSE06 missed the measured gap by 0.3 eV on average, and was up to about 1 eV too narrow in ionic ones.", "The remaining notes are on the crystal's structure and ground state.", "The gap in r²SCAN+rVV10 is typically 20 to 30% too narrow, by our tests."], "caution": "The crystal's structure or ground state is in some doubt; see the notes after the results.", "values": {"refractive_index_at_long_wavelengths": 2.42, "electronic_permittivity": 5.86, "refractive_index_at_589_nm": 2.59, "refractive_index_at_589_nm_by_polarisation": {"along c": 2.53, "along b": 2.57, "perpendicular to the bc plane": 2.66}, "birefringence_at_long_wavelengths": 0.104, "birefringence_at_589_nm": 0.128, "abbe_number": 10, "onset_of_direct_absorption_at_1_per_μm_eV": 3.09, "onset_above_band_gap_eV": 0.34, "onset_of_direct_absorption_at_10_per_μm_eV": 3.47, "direct_absorption_at_589_nm_per_μm": 0, "efficiency_of_an_ideal_solar_cell_0.5_μm_thick_by_direct_absorption_percent": 4.1}, "structure": {"cell": {"a": 6.499, "b": 3.853, "c": 9.941, "beta": 99.94}, "sites": [["Sc", "2e", 0.0118, 0.25, 0.1623], ["In", "2e", 0.5109, 0.25, 0.702], ["S", "2e", 0.1509, 0.25, 0.7251], ["S", "2e", 0.3126, 0.25, 0.3809], ["S", "2e", 0.7738, 0.25, 0.9316]], "relaxed_in": "r²SCAN+rVV10", "starting_structure": "a calculated one from the Alexandria database"}, "ground_state": {"method": "r²SCAN+rVV10", "program": "dft", "energy_above_hull_meV_per_atom": 77, "magnetic_order": "none"}, "notes_on_the_results": {"notes": ["Every transition is moved up by 0.70 eV, which makes the least direct gap 2.81 eV, as in HSE06. The band gap in HSE06 is 2.75 eV, and without phonons nothing is absorbed between the two.", "The transition across r²SCAN+rVV10's least direct gap, at Γ, is forbidden or nearly so: its Kane energy 2|p|²/m is under 0.01 eV. The first transition at that point whose mean Kane energy is 1 eV or more lies 0.44 eV higher.", "Some polarisation reaches 1 per μm at 2.92 eV, and at 3.23 eV all of them do, a spread of 0.31 eV. The first polarisation lies at 21° from c and the last along b, 90° apart.", "Up to 10 eV, the mean ε₂, smoothed, has peaks of 6.7 at 4.1 eV and 8.7 at 5.9 eV.", "Sunlight (AM1.5G) offers 3.6 mA/cm² above the band gap of 2.75 eV, of which a film 500 nm thick on a mirror, with no reflection at its front, absorbs 1.8 by direct transitions. With only the radiative loss of a perfect absorber with that gap, a film's efficiency would be 4.1%.", "The remaining notes are on the crystal's structure and ground state.", "Another structure of this formula, one from Alexandria in space group Cmc2_1, lies 24 meV per atom below the crystal."]}, "run_times": {"this_property": ["HSE06 single point with band energies (10 atoms, 36 k-points, bands at 3 k-points): 14 s on 16 vCPUs (AMD EPYC).", "r²SCAN+rVV10 single point with independent-particle optics, 2 runs (10 atoms, 72 k-points): 33 s (1 k-point for the optics, 28 empty bands) and 14 min (56 empty bands) on 4 vCPUs (Intel Xeon).", "Together these used 64 vCPU-minutes."]}}